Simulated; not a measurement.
{"material": "amorphous In₅₆Zn₂₀Mg₁₉Ga₅ oxide", "nominal_atomic_percent": {"Ga": 2.17, "In": 24.3, "Mg": 8.24, "O": 56.62, "Zn": 8.68}, "how_its_cells_were_made": "The learned potential PET-MAD-S 1.6 cooled 6 melts of about 100 atoms (starting temperature 3100 to 3400 K) at 69 to 220 K/ps, with its pressure corrected to DFT's, to 45% of their starting temperature, and then to 300 K in a few ps. VASP, in r²SCAN+rVV10 without spin, then relaxed each glass's atoms and volume at 0 K. Springs kept the hot anions from pairing. So fast a quench leaves more disorder than a real glass has, and the composition may really crystallise or unmix.", "cell": "Number 6 of 6. One cell's values scatter about the glass's.", "atoms_in_the_cell": {"Ga": 3, "In": 25, "Mg": 8, "O": 59, "Zn": 9}, "structure": {"method": "A learned potential's quench, last relaxed in r²SCAN+rVV10 by our DFT code.", "cubic_cell_side_angstrom": 10.903, "positions_angstrom": {"Ga": [[5.17, 4.52, 7.06], [2.54, 4.53, 9.52], [4.86, 6.53, 9.93]], "In": [[0.33, 8.57, 6.58], [8.66, 8.02, 3.97], [7.95, 10.8, 6.28], [7.11, 1.25, 10.49], [0.85, 9.47, 1.05], [1.68, 0.55, 6.15], [3.2, 7.07, 7.07], [2.25, 3.78, 6.25], [4.61, 2.94, 1.61], [3.96, 10.32, 0.98], [7.49, 5.94, 1.7], [4.35, 1.7, 8.7], [6.8, 0.1, 3.19], [7.94, 4.81, 4.62], [9.31, 9.39, 8.87], [1.63, 1.72, 0.31], [7.98, 3.19, 7.46], [10.61, 6.66, 1.77], [5.82, 9.28, 9.35], [6.11, 7.61, 6.5], [4.99, 2.26, 4.99], [10.08, 3.84, 10.61], [1.91, 4.05, 3.03], [8.21, 6.46, 9.52], [2.86, 8.48, 4.14]], "Mg": [[6.47, 4.07, 9.87], [8.44, 9.15, 0.93], [10.55, 10.47, 3.64], [0.87, 6.85, 9.5], [10.3, 2.78, 5.37], [4.7, 10.42, 6.21], [2.14, 9.96, 8.79], [4.64, 5.45, 3.82]], "O": [[1.08, 9.76, 4.99], [0.01, 1.95, 9.93], [8.54, 10.21, 4.21], [6.44, 5.91, 10.76], [7.68, 8.52, 10.0], [8.87, 2.95, 3.79], [2.39, 9.72, 2.5], [9.12, 5.96, 3.15], [7.38, 7.99, 2.12], [3.43, 0.71, 4.95], [7.15, 6.91, 4.85], [4.78, 8.37, 0.15], [4.12, 2.91, 6.95], [3.12, 2.82, 10.03], [10.07, 9.62, 10.75], [0.73, 3.29, 1.52], [4.03, 7.15, 2.92], [6.49, 3.7, 5.97], [3.64, 4.66, 1.98], [1.86, 7.18, 5.49], [6.31, 2.96, 0.53], [0.53, 10.52, 7.8], [0.13, 0.5, 1.72], [6.21, 0.54, 5.31], [7.71, 0.05, 1.25], [10.01, 7.22, 8.59], [3.2, 1.42, 1.74], [2.45, 5.17, 7.75], [1.75, 8.12, 8.21], [9.24, 4.44, 6.26], [5.03, 4.85, 8.84], [5.88, 2.03, 3.06], [8.94, 2.52, 0.92], [3.54, 3.77, 4.46], [9.11, 1.62, 6.67], [6.39, 2.35, 8.71], [3.45, 0.08, 7.71], [0.76, 4.91, 9.9], [8.61, 0.5, 9.23], [10.05, 7.23, 5.42], [9.23, 5.83, 0.42], [4.23, 8.61, 5.75], [5.14, 9.96, 2.65], [9.16, 9.25, 6.84], [8.4, 4.21, 9.27], [6.45, 4.73, 3.02], [1.16, 7.5, 0.48], [0.52, 1.38, 4.18], [3.19, 6.02, 10.43], [6.35, 9.67, 7.33], [4.69, 5.9, 5.96], [4.84, 7.62, 8.41], [5.19, 0.24, 10.2], [2.23, 10.57, 10.64], [0.9, 2.33, 6.89], [0.77, 4.19, 4.8], [7.37, 6.34, 7.62], [1.35, 6.1, 2.85], [10.13, 8.68, 2.48]], "Zn": [[5.46, 8.13, 2.07], [10.46, 1.32, 8.15], [0.47, 6.07, 4.67], [9.19, 6.31, 6.9], [7.54, 2.94, 2.3], [10.29, 2.26, 2.57], [9.71, 0.71, 0.18], [2.27, 0.68, 3.34], [2.82, 6.52, 1.4]]}}, "density": {"method": "The volume that VASP's r²SCAN+rVV10 gave after the learned potential's quench.", "known_error": "It was 4% from the measured density (root mean square) in 45 oxide glasses and dense films.", "g_per_cm3": 6.16}, "thermal_conductivity": {"method": "Calculated by the harmonic theory of Allen and Feldman, in r²SCAN+rVV10 without spin, by our plane-wave PAW DFT code. That relaxed the cell's atoms again at its volume, to 0.003 eV/Å, and found its force constants by perturbation theory, at 500 eV and Γ. They were interpolated to 4×4×4 wavevectors, with the long-ranged forces of the Born charges. A mode's diffusivity sums its couplings to the others by the heat flux, and we gave that sum's delta function a Gaussian's standard deviation of 1 meV, which is four spacings of the lower half of the modes. The modes have Bose–Einstein statistics, and the structure is frozen at every temperature. Anharmonicity, the long free paths of sound waves, any electrons' heat and a film's interfaces are left out.", "known_error": "It usually reads low, and it failed its check on films. For about 55 bulk oxide glasses at room temperature, it gave a median 0.8 of the measured value, and 0.65 to 1.1 for eight in ten. About a quarter of those were measured as diffusivities, which we multiplied by our own heat capacities. For 19 oxide and nitride films the median was 0.8 too, but that range was 0.5 to 1.6, and it predicted the changes between one laboratory's films no better than assuming none. In–Zn and In–Ga–Zn oxides read 0.45 to 0.75, and no oxide of Hf or Zr could be checked. Other temperatures are nearly unchecked, and the cold values can be much lower still, as Si₃N₄'s was at 100 K.", "cautions": ["Some of these results are doubtful; see the notes after them."], "at_300_k_w_per_m_k": 0.831, "along_x_y_and_z_at_300_k_w_per_m_k": [0.838, 0.801, 0.854], "by_temperature_w_per_m_k": {"100 K": 0.452, "150 K": 0.604, "200 K": 0.71, "250 K": 0.782, "300 K": 0.831, "400 K": 0.89, "500 K": 0.921, "600 K": 0.939}, "notes_on_the_results": {"cautions": ["In this cell, the Bragg reflections are near or over our limit for a glass, so there may be some crystalline order."]}}, "dielectric_response": {"method": "Perturbation theory in r²SCAN+rVV10 by our DFT code, on a shifted 2×2×2 mesh, with the ions' part from the harmonic modes at Γ. One soft mode can dominate that part in a cell.", "known_error": "These weren't themselves checked against measurements. In 356 oxide cells both constants were a median 2% above those of a method in VASP, whose static constant erred by about 25% against measured oxides. That one was 1.6 to 1.8 times too high for five of nine films with much La or Zr, and only 0.4 to 0.6 of the four highest measured constants, those of Nb₂O₅, SrTa₂O₆, LaLuO₃ and a bismuth borate.", "electronic_dielectric_constant": 4.22, "static_dielectric_constant": 14.2, "mean_born_charges_e": {"Ga": 3.0, "In": 3.2, "Mg": 2.05, "O": -2.11, "Zn": 2.14}}, "notes_on_the_results": {"remarks": ["1 of the 6 melts showed Bragg peaks at first, and ended amorphous only when cooled again, faster."]}, "run_times": ["r²SCAN+rVV10 relaxation, perturbation theory with a field and Allen–Feldman sums in our DFT code (104 atoms): 635 s on 16 vCPUs (AMD EPYC)."]}